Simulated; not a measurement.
{"formula": "RhPSe", "space_group": "P2_1/c", "property": "spin–orbit splittings at the band edges", "method": {"name": "r²SCAN with spin–orbit coupling", "program": "dft", "known_error": "In our tests on 11 semiconductors with no atom heavier than tellurium, r²SCAN's split-off energies were typically 5% under the measured ones (in Carrier and Wei, arXiv:cond-mat/0403409), while its gaps are usually too narrow, and its spin splittings have had only one test against measurement (Sakano et al., arXiv:1205.3005)."}, "notes": ["The bands, and so the gap, were made self-consistent with spin–orbit coupling, with no atom moved.", "The crystal has an inversion, which with time reversal keeps every level twofold, so no band's spins are split.", "Coordinates of k are in the reciprocal axes of the conventional cell."], "values": {"r²SCAN_gap_without_the_coupling_eV": 0.51, "r²SCAN_gap_with_the_coupling_eV": 0.49, "valence_top_at": "near k = (0.41, 0, −0.41)", "conduction_bottom_at": "near k = (0.54, 0.44, −0.43)", "valence_spin_splitting_meV": 0, "valence_spin_splitting_coefficient_α_eV_Å": 0, "conduction_spin_splitting_meV": 0, "conduction_spin_splitting_coefficient_α_eV_Å": 0}, "structure": {"cell": {"a": 6.047, "b": 5.832, "c": 5.96, "beta": 103.38}, "sites": [["Rh", "4e", 0.2316, 0.0166, 0.244], ["P", "4e", 0.138, 0.1185, 0.856], ["Se", "4e", 0.3415, 0.619, 0.1611]], "relaxed_in": "r²SCAN", "starting_structure": "a calculated one from the Alexandria database"}, "ground_state": {"method": "r²SCAN", "program": "dft", "energy_above_hull_meV_per_atom": 22, "magnetic_order": "none"}, "notes_on_the_results": {"notes": ["Without the coupling, neither edge is a threefold level that lies clear of the other bands, so no split-off energy is given.", "The remaining notes are on the crystal's structure and ground state.", "The crystal lies 22 meV per atom above another structure of this formula, one from Alexandria in space group Pca2_1.", "At its size, the gap in r²SCAN is typically 20 to 40% too narrow, by our tests, and can be under half the real one."]}, "run_times": {"this_property": ["r²SCAN+SOC single point with band energies (12 atoms, 80 k-points, with a search for the band edges over many further k-points): 9 s on 16 vCPUs (AMD EPYC)."]}}